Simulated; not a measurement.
{"formula": "V2OF5", "space_group": "P1", "property": "phonon spectrum", "method": {"name": "harmonic phonons by finite displacements in r²SCAN+U", "program": "The DFT code for the forces and phonopy 4.13 for the dynamical matrices, with our own scripts for the force constants, their interpolation and the sums", "known_error": "In our tests of r²SCAN on magnetic insulators, mostly with a U, the highest optical frequency at Γ, without any longitudinal shift, was typically 1% from the measured one and at worst 35% (17 crystals), and the entropy, which lacks the spins' part, up to 22% too low (4). Those tests had phonopy's usual interpolation, and not this one, which hasn't been tested against measurement. It's least sure for the softest sound waves, which it can make too stiff or too soft, and so for the displacements, above all in layers, chains or molecules."}, "notes": ["The force constants are from frozen waves at 8 distinct wavevectors, on a superlattice that is at least 10 Å across. One further wave was calculated apart, and the interpolation doesn't use it.", "The LO–TO splitting is from Born charges and ε∞ found by perturbation theory with PBEsol+U, on the crystal as relaxed in PBEsol+U, with a U of 2.4 eV on V, so the longitudinal modes and the highest frequency are less sure than the rest.", "The optical frequencies at Γ are without the shift of the longitudinal modes.", "The sums over the modes are given whether or not the crystal survives to each temperature, and leave out anharmonicity, thermal expansion and the spins' part.", "An instability between the calculated wavevectors could be missed, as could a weak one to a uniform strain.", "The Debye temperature is that of a Debye spectrum with the same mean frequency, and can lie far from the usual one, which rests on the sound waves.", "Wavevectors q are in the reciprocal axes of the conventional cell.", "The remaining notes are on the crystal's structure and ground state.", "In our tests on five chlorides and bromides, the gap in r²SCAN with a U was up to 1.5 eV too narrow. We have tested no fluoride, whose gap may be several eV too narrow.", "r²SCAN+U can choose the wrong magnetic order, or give one to a crystal that really has none."], "structure": {"cell": {"a": 5.074, "b": 5.117, "c": 5.288, "alpha": 90.78, "beta": 118.18, "gamma": 119.25}, "sites": [["V", "1a", 0, 0, 0], ["V", "1a", 0.0074, 0.4849, 0.4764], ["O", "1a", 0.0715, 0.3343, 0.2515], ["F", "1a", 0.1135, 0.2533, 0.7576], ["F", "1a", 0.4945, 0.1392, 0.2604], ["F", "1a", 0.4975, 0.8523, 0.7411], ["F", "1a", 0.8842, 0.7421, 0.2429], ["F", "1a", 0.9048, 0.6435, 0.7401]], "relaxed_in": "r²SCAN+U (U = 1 eV on V)", "starting_structure": "a calculated one from the Materials Project"}, "values": {"has_imaginary_modes": false, "highest_frequency_cm-1": 851, "optical_frequencies_at_gamma_cm-1": [108, 115, 191, 197, 199, 236, 255, 267, 280, 300, 338, 348, 369, 411, 416, 428, 478, 500, 502, 534, 831], "highest_longitudinal_frequency_at_gamma_cm-1": 848, "frequencies_at_zone_boundary_cm-1": {"q = (0, 1/2, 1/2)": [83, 104, 114, 150, 177, 182, 193, 200, 227, 228, 245, 256, 281, 301, 355, 386, 428, 444, 477, 498, 506, 522, 587, 839], "q = (1/2, 1/2, 1/2)": [84, 90, 138, 170, 181, 192, 205, 210, 214, 229, 247, 260, 291, 311, 319, 428, 438, 455, 460, 474, 501, 502, 608, 851], "q = (1/2, 0, 0)": [85, 101, 123, 147, 173, 183, 193, 211, 227, 229, 235, 264, 276, 296, 356, 392, 425, 446, 476, 497, 506, 521, 588, 840], "q = (1/2, 0, 1/2)": [102, 119, 125, 140, 150, 175, 205, 216, 226, 251, 274, 286, 309, 330, 343, 359, 368, 387, 427, 475, 515, 525, 649, 841], "q = (1/2, 1/2, 0)": [102, 114, 118, 132, 156, 171, 197, 201, 233, 246, 276, 291, 305, 332, 349, 366, 378, 390, 409, 475, 514, 521, 644, 836], "q = (0, 1/2, 0)": [109, 117, 122, 140, 161, 185, 202, 218, 231, 244, 279, 290, 314, 324, 356, 366, 373, 381, 418, 470, 514, 523, 638, 833], "q = (0, 0, 1/2)": [111, 124, 133, 137, 174, 182, 216, 225, 237, 241, 258, 287, 310, 325, 346, 360, 369, 399, 412, 475, 514, 526, 648, 842]}, "dispersion_cm-1": {"(ζ, 0, 0)": {"ζ = 0": [0, 0, 0, 108, 115, 191, 198, 200, 237, 255, 268, 294, 303, 338, 361, 370, 411, 422, 429, 480, 500, 534, 672, 833], "ζ = 1/8*": [28, 32, 71, 114, 124, 187, 199, 209, 233, 252, 266, 287, 309, 340, 361, 365, 404, 415, 432, 481, 501, 535, 667, 833], "ζ = 1/4*": [55, 63, 112, 133, 146, 186, 205, 209, 228, 242, 259, 276, 310, 320, 351, 385, 392, 421, 442, 482, 502, 533, 649, 834], "ζ = 3/8*": [76, 90, 121, 159, 168, 181, 188, 212, 228, 235, 242, 270, 281, 303, 354, 388, 422, 437, 462, 487, 501, 525, 616, 838], "ζ = 1/2": [85, 101, 123, 147, 173, 183, 193, 211, 227, 229, 235, 264, 276, 296, 356, 392, 425, 446, 476, 497, 506, 521, 588, 840]}, "(0, ζ, 0)": {"ζ = 0": [0, 0, 0, 108, 115, 192, 198, 203, 236, 263, 267, 291, 301, 340, 352, 369, 412, 424, 428, 478, 500, 524, 642, 834], "ζ = 1/8*": [37, 43, 48, 113, 122, 193, 199, 204, 237, 258, 270, 294, 301, 336, 350, 368, 408, 419, 428, 477, 502, 523, 641, 834], "ζ = 1/4*": [73, 82, 86, 124, 139, 192, 198, 209, 237, 249, 276, 293, 308, 332, 344, 366, 395, 408, 426, 474, 507, 522, 640, 834], "ζ = 3/8*": [100, 108, 111, 136, 156, 186, 202, 216, 233, 244, 281, 290, 311, 329, 349, 364, 380, 392, 421, 471, 512, 522, 639, 834], "ζ = 1/2": [109, 117, 122, 140, 161, 185, 202, 218, 231, 244, 279, 290, 314, 324, 356, 366, 373, 381, 418, 470, 514, 523, 638, 833]}, "(0, 0, ζ)": {"ζ = 0": [0, 0, 0, 108, 116, 191, 197, 200, 238, 256, 279, 281, 304, 338, 355, 375, 411, 416, 429, 481, 502, 522, 647, 840], "ζ = 1/8*": [40, 43, 55, 113, 123, 190, 198, 206, 233, 257, 277, 285, 304, 335, 352, 371, 406, 415, 428, 480, 503, 522, 647, 840], "ζ = 1/4*": [76, 81, 104, 122, 137, 192, 205, 215, 224, 255, 275, 290, 305, 330, 346, 364, 393, 409, 423, 478, 507, 524, 647, 841], "ζ = 3/8*": [102, 111, 127, 139, 151, 195, 210, 219, 232, 244, 268, 290, 306, 327, 342, 362, 377, 402, 416, 476, 512, 526, 648, 841], "ζ = 1/2": [111, 124, 133, 137, 174, 182, 216, 225, 237, 241, 258, 287, 310, 325, 346, 360, 369, 399, 412, 475, 514, 526, 648, 842]}}, "density_of_states": {"bin_width_cm-1": 50, "percent_of_modes": [0, 4, 13, 11, 13, 11, 10, 7, 9, 6, 8, 0, 4, 0, 0, 0, 4, 0]}, "mean_frequency_cm-1": 325, "mean_frequency_by_element_cm-1": {"V": 332, "O": 435, "F": 300}, "debye_temperature_of_the_mean_frequency_K": 623, "widest_gap_cm-1": 158, "branch_groups": [{"branches": 22, "range_cm-1": [0, 538], "kinetic_energy_percent": {"F": 64, "V": 26, "O": 10}}, {"branches": 1, "range_cm-1": [587, 673], "kinetic_energy_percent": {"F": 82, "V": 16}}, {"branches": 1, "range_cm-1": [831, 851], "kinetic_energy_percent": {"O": 76, "V": 22}}], "zero_point_energy_meV_per_atom": 60.4, "vibrational_free_energy_meV_per_atom": {"50 K": 60, "100 K": 59, "200 K": 50, "298 K": 32, "600 K": -58, "1000 K": -234}, "vibrational_entropy_J_per_K_mol_atoms": {"50 K": 1.0, "100 K": 4.6, "200 K": 13.2, "298 K": 20.5, "600 K": 35.9, "1000 K": 48.1}, "isochoric_heat_capacity_J_per_K_mol_atoms": {"50 K": 2.6, "100 K": 8.4, "200 K": 16.3, "298 K": 20.0, "600 K": 23.4, "1000 K": 24.4}, "isochoric_specific_heat_at_298_K_J_per_g_K": 0.751, "mean_on_site_force_constant_N_per_m": {"V": 421, "O": 238, "F": 127}, "rms_displacement_along_one_axis_at_298_K_Å": {"V": 0.071, "O": 0.095, "F": 0.106}, "rms_displacement_along_one_axis_at_0_K_Å": {"V": 0.038, "O": 0.06, "F": 0.063}, "rms_displacement_by_axis_at_298_K_Å": {"V": {"a": 0.071, "b": 0.07, "c": 0.069}, "O": {"a": 0.09, "b": 0.091, "c": 0.086}, "F": {"a": 0.104, "b": 0.105, "c": 0.108}}}, "ground_state": {"method": "r²SCAN+U", "program": "dft", "energy_above_hull_meV_per_atom": 2, "magnetic_order": "ferromagnetic"}, "notes_on_the_results": {"notes": ["For the interpolation, each force constant, apart from the dipoles' part, which is summed by Ewald's method, is shared among its pair's periodic images, with weights that fall as the seventh power of their distance, and the shares are then adjusted to meet Born and Huang's conditions of rotational invariance and zero stress. That leaves the modes at the superlattice's own wavevectors as they were calculated.", "Calculated apart, the lowest mode is 32 cm⁻¹ at q = (−1/8, 1/8, 1/8), where the interpolation gives 31.", "The zone's boundary is listed only where a wave doubles the cell. The softest mode there has 54% of its kinetic energy on V, 33% on F and 13% on O.", "The forces are those of its calculated ferromagnetic order at 0 K.", "The dispersion's lines are in the reciprocal axes of the conventional cell, and run from Γ up to the wave that doubles the primitive cell. A point with * is interpolated, which is least sure for the lowest branches, and can make a real mode imaginary, or an imaginary one real. At ζ = 0 the longitudinal modes have their shift for that direction."]}, "run_times": {"this_property": ["r²SCAN+U single point, 251 runs (spin-polarised): from 14 s (8 atoms, 6×6×6 k-mesh) to 3.4 min (64 atoms, 30 k-points) on 16 vCPUs, summing to 3.1 h.", "PBEsol+U single point, 4 runs (8 atoms, spin-polarised): from 8 s (48 k-points, light settings) to 22 s (5×5×5 k-mesh) on 4 vCPUs (AMD EPYC), summing to 57 s.", "PBEsol+U search for the lowest filling of the orbitals, 2 runs (8 atoms, 3×3×3 k-mesh, spin-polarised, light settings): 7 to 23 s each on 4 vCPUs (AMD EPYC).", "PBEsol+U relaxation, 2 runs (8 atoms, spin-polarised): 17 s (5×5×5 k-mesh, 8 steps) and 23 s (7×7×7 k-mesh, 2 steps) on 16 vCPUs (AMD EPYC).", "PBEsol+U single point with band energies, 2 runs (8 atoms, 7×7×7 k-mesh, spin-polarised): 12 s (bands at 29 k-points) and 17 s (bands at 262 k-points) on 16 vCPUs (AMD EPYC).", "PBEsol+U DFPT permittivity and Born charges with their ground state (8 atoms, 6×6×6 k-mesh, 6×6×6 k-mesh for the field's response in a reduced basis, 640-point k-mesh for the sum of the electric susceptibility, spin-polarised): 2.3 min on 16 vCPUs (AMD EPYC).", "phonopy, phonon spectrum and thermal properties from given force constants (8 atoms): 6 s on 4 vCPUs (AMD EPYC).", "phonopy, phonon spectrum and thermal properties from given force constants (8 atoms): 32 s on 1 vCPU (Intel Xeon).", "phonopy, phonon density of states from given force constants (8 atoms): 14 s on 1 vCPU (Intel Xeon).", "phonopy, phonon dispersion from given force constants (8 atoms): 1 s on 1 vCPU (Intel Xeon).", "Together these used 51 vCPU-hours."]}}